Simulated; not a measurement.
{"formula": "Na2CuF4", "space_group": "P2_1/c", "property": "Bader charges", "method": {"name": "r²SCAN+U (U = 3 eV on Cu), with Bader's analysis of the density", "program": "our DFT code", "known_error": "In our tests on over 100 crystals, our DFT code's and VASP's mean charges of an element differed by 0.01 e in the median, and by about 0.3 e at most, in perchlorates, where our DFT code's match a calculation with all the electrons."}, "notes": ["A Bader charge is not an oxidation state: in a salt it's usually smaller, and in an alloy it also counts how the atoms share the space.", "Our own script averages the atoms' charges, and gives any maximum of the density on a bond between two like atoms of a non-metal or metalloid to those atoms.", "The remaining notes are on the crystal's structure and ground state.", "In our tests on five chlorides and bromides, the gap in r²SCAN with a U was up to 1.5 eV too narrow. We have tested no fluoride, whose gap may be several eV too narrow.", "r²SCAN+U can choose the wrong magnetic order, or give one to a crystal that really has none."], "caution": "The crystal's structure or ground state is in some doubt; see the notes after the results.", "values": {"mean_charges_e": {"Na": 0.9, "Cu": 1.4, "F": -0.8}, "mean_basin_volumes_Å3": {"Na": 8.0, "Cu": 9.2, "F": 14.6}}, "structure": {"cell": {"a": 3.251, "b": 9.226, "c": 5.587, "beta": 92.1}, "sites": [["Na", "4e", 0.4874, 0.1823, 0.5812], ["Cu", "2a", 0, 0, 0], ["F", "4e", 0.0082, 0.6916, 0.6262], ["F", "4e", 0.4325, 0.0498, 0.2345]], "relaxed_in": "r²SCAN+U (U = 3 eV on Cu)", "starting_structure": "a measured one from the Crystallography Open Database"}, "ground_state": {"method": "r²SCAN+U", "program": "our DFT code", "energy_above_hull_meV_per_atom": 0, "magnetic_order": "ferromagnetic", "kind_of_order_is_decided_in_this_method": false}, "notes_on_the_results": {"notes": ["The remaining notes are on the crystal's structure and ground state.", "Learned potentials relaxed some other structures of this formula and put them higher, and DFT didn't calculate them, so one may still be lower.", "The magnetic order is undecided, since the lowest states are too close to rank with confidence.", "The gap depends on the order: in r²SCAN+U and on the same k-points, another state, with opposed spins and no net moment, has a gap that is 0.12 eV wider."]}, "run_times": {"this_property": ["Our DFT code, r²SCAN+U single point with Bader charges (14 atoms, 240 k-points, spin-polarised): 30 s on 16 vCPUs (AMD EPYC)."]}}